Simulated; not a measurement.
{"formula": "Na4CaFe4(PO4)6", "space_group": "C2", "property": "electric field gradients and quadrupole couplings", "method": {"name": "r²SCAN+U (U = 2.5 eV on Fe)", "program": "dft", "known_error": "In our tests on 74 crystals, none a known magnet or with a U, 83 quadrupole couplings lay typically 10% from the measured ones, but small ones can be far off, and in four salts with nearly degenerate d orbitals Fe's Mössbauer splittings were mostly 1.6 to 3 times too large."}, "notes": ["The gradients are for atoms at rest. Vzz is the tensor's principal value of largest size. A coupling is the size of eQVzz/h, for the isotope's tabulated quadrupole moment Q (Stone, IAEA, INDC(NDS)-0833, 2021). A site's number counts its element's sites in the structure's order.", "The gradients are those of the magnetic state, whose order, uneven filling of the orbitals or slight distortion can give a site a gradient or an asymmetry that the structure's symmetry forbids. Where it makes a site's atoms differ, the largest is given. An NQR line leaves out the hyperfine field of that order, which would split it.", "The remaining notes are on the crystal's structure and ground state.", "In our tests on oxides, the gap in r²SCAN with a U missed measured ones by 0.5 eV on average, and was about as often too wide as too narrow.", "r²SCAN+U can choose the wrong magnetic order, or give one to a crystal that really has none."], "caution": "Some of these results are doubtful; see the notes after them.", "values": {"sites": {"Na1": {"Vzz_1e21_V_per_m2": 0.66, "asymmetry": 0.5, "Vzz_axis": "at 53° to its shortest bond (to O)", "isotope": "23Na", "quadrupole_coupling_size_MHz": 1.67, "highest_NQR_line_MHz": 0.868}, "Na2": {"Vzz_1e21_V_per_m2": 0.9, "asymmetry": 0.91, "Vzz_axis": "along b", "isotope": "23Na", "quadrupole_coupling_size_MHz": 2.26, "highest_NQR_line_MHz": 1.28}, "Na3": {"Vzz_1e21_V_per_m2": 1.76, "asymmetry": 0.81, "Vzz_axis": "at 84° to its shortest bond (to O)", "isotope": "23Na", "quadrupole_coupling_size_MHz": 4.43, "highest_NQR_line_MHz": 2.44}, "Ca": {"Vzz_1e21_V_per_m2": 2.67, "asymmetry": 0.77, "isotope": "43Ca", "quadrupole_coupling_size_MHz": 2.64, "highest_NQR_line_MHz": 0.53}, "Fe1": {"Vzz_1e21_V_per_m2": -1.19, "asymmetry": 0.49}, "Fe2": {"Vzz_1e21_V_per_m2": -3.05, "asymmetry": 0.25}, "P1": {"Vzz_1e21_V_per_m2": -0.75, "asymmetry": 0.4}, "P2": {"Vzz_1e21_V_per_m2": -1.36, "asymmetry": 0.74}, "P3": {"Vzz_1e21_V_per_m2": -2.1, "asymmetry": 0.53}, "P4": {"Vzz_1e21_V_per_m2": -2.94, "asymmetry": 0.49}, "O1": {"Vzz_1e21_V_per_m2": 9.28, "asymmetry": 0.36, "isotope": "17O", "quadrupole_coupling_size_MHz": 5.75, "highest_NQR_line_MHz": 1.68}, "O2": {"Vzz_1e21_V_per_m2": 8.85, "asymmetry": 0.24, "isotope": "17O", "quadrupole_coupling_size_MHz": 5.48, "highest_NQR_line_MHz": 1.62}, "O3": {"Vzz_1e21_V_per_m2": 9.54, "asymmetry": 0.27, "isotope": "17O", "quadrupole_coupling_size_MHz": 5.9, "highest_NQR_line_MHz": 1.75}, "O4": {"Vzz_1e21_V_per_m2": 9.57, "asymmetry": 0.26, "isotope": "17O", "quadrupole_coupling_size_MHz": 5.93, "highest_NQR_line_MHz": 1.76}, "O5": {"Vzz_1e21_V_per_m2": 7.83, "asymmetry": 0.06, "isotope": "17O", "quadrupole_coupling_size_MHz": 4.85, "highest_NQR_line_MHz": 1.45}, "O6": {"Vzz_1e21_V_per_m2": 7.66, "asymmetry": 0.13, "isotope": "17O", "quadrupole_coupling_size_MHz": 4.74, "highest_NQR_line_MHz": 1.42}, "O7": {"Vzz_1e21_V_per_m2": 9.12, "asymmetry": 0.54, "isotope": "17O", "quadrupole_coupling_size_MHz": 5.65, "highest_NQR_line_MHz": 1.61}, "O8": {"Vzz_1e21_V_per_m2": 9.34, "asymmetry": 0.61, "isotope": "17O", "quadrupole_coupling_size_MHz": 5.78, "highest_NQR_line_MHz": 1.63}, "O9": {"Vzz_1e21_V_per_m2": 9.21, "asymmetry": 0.36, "isotope": "17O", "quadrupole_coupling_size_MHz": 5.7, "highest_NQR_line_MHz": 1.67}, "O10": {"Vzz_1e21_V_per_m2": 9.44, "asymmetry": 0.27, "isotope": "17O", "quadrupole_coupling_size_MHz": 5.85, "highest_NQR_line_MHz": 1.73}, "O11": {"Vzz_1e21_V_per_m2": 9.97, "asymmetry": 0.73, "isotope": "17O", "quadrupole_coupling_size_MHz": 6.17, "highest_NQR_line_MHz": 1.71}, "O12": {"Vzz_1e21_V_per_m2": 9.98, "asymmetry": 0.79, "isotope": "17O", "quadrupole_coupling_size_MHz": 6.18, "highest_NQR_line_MHz": 1.69}}}, "structure": {"cell": {"a": 12.231, "b": 12.531, "c": 6.412, "beta": 113.89}, "sites": [["Na", "2a", 0, 0, 0], ["Na", "2a", 0, 0.2742, 0], ["Na", "4c", 0.0012, 0.7735, 0.2471], ["Ca", "2b", 0, 0.531, 0.5], ["Fe", "4c", 0.2201, 0.1155, 0.8878], ["Fe", "4c", 0.2298, 0.4262, 0.3921], ["P", "2a", 0, 0.5453, 0], ["P", "2b", 0, 0.9966, 0.5], ["P", "4c", 0.2466, 0.1668, 0.3861], ["P", "4c", 0.2469, 0.3727, 0.8844], ["O", "4c", 0.0529, 0.0656, 0.7155], ["O", "4c", 0.0554, 0.472, 0.2115], ["O", "4c", 0.0941, 0.6168, 0.9666], ["O", "4c", 0.0951, 0.9211, 0.4779], ["O", "4c", 0.1215, 0.6793, 0.5594], ["O", "4c", 0.1249, 0.8532, 0.0727], ["O", "4c", 0.1788, 0.1086, 0.1573], ["O", "4c", 0.1802, 0.4328, 0.655], ["O", "4c", 0.1797, 0.2674, 0.8778], ["O", "4c", 0.1857, 0.2761, 0.3671], ["O", "4c", 0.2364, 0.4451, 0.0754], ["O", "4c", 0.2338, 0.0979, 0.5788]], "relaxed_in": "r²SCAN+U (U = 2.5 eV on Fe)", "starting_structure": "a calculated one from the Materials Project"}, "ground_state": {"method": "r²SCAN+U", "program": "dft", "energy_above_hull_meV_per_atom": 0, "magnetic_order": "antiferromagnetic"}, "notes_on_the_results": {"notes": ["Where the asymmetry is near 1, Vzz's sign and axis say little."]}, "run_times": {"this_property": ["r²SCAN+U single point with electric field gradients (78 atoms, 48 k-points, spin-polarised): 15 min on 16 vCPUs (Intel Xeon)."]}}